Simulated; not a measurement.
{"formula": "InP", "space_group": "F-43m", "property": "relaxed structure and ground state", "method": {"name": "LAK", "program": "VASP 6.6.1", "in_general": "The crystal is relaxed with density functional theory in VASP, a plane-wave PAW code, using LAK, a meta-GGA functional, with spin. DFT starts from a learned potential's guess (PET-MAD or PET-OMat) where that lies near the starting structure, and from the starting structure too where the guess goes far. A few collinear magnetic orders are tried wherever a moment survives, and the relaxation keeps the starting symmetry unless such an order lowers it. All this is at 0 K, for perfectly ordered crystals, without zero-point energy, spin–orbit coupling, a Hubbard U or long-range dispersion forces. VASP gives the energies, forces and stresses, and our own optimiser moves the atoms and the cell, with the stress corrected for the finite cutoff."}, "structure": {"cell": {"a": 5.982}, "sites": [["In", "4a", 0, 0, 0], ["P", "4c", 0.25, 0.25, 0.25]], "relaxed_in": "LAK", "starting_structure": "a measured one from the Crystallography Open Database", "before_relaxation": {"space_group": "F-43m", "cell": {"a": 5.869}, "sites": [["In", "4a", 0, 0, 0], ["P", "4c", 0.25, 0.25, 0.25]]}}, "values": {"volume_Å3_per_atom": 26.76, "density_g_per_cm3": 4.52, "formation_energy_eV_per_atom": -0.483, "band_gap_eV": 1.29, "least_direct_gap_eV": 1.29, "magnetic_order": "none"}, "measured": ["Measured at an unlisted temperature: a = 5.869 Å (Wyckoff, Crystal Structures, volume 1, 1963; COD 9008852). The relaxed volume is 5.9% larger."], "notes_on_the_results": {"notes": ["Relaxed InP: space group F-43m, 2 atoms in the primitive cell, 26.76 Å³ per atom, 4.52 g/cm³", "Neighbours: In has 4 P at 2.59 Å [InP₄ tetrahedron]. P has 4 In at 2.59 Å.", "Formation energy: −0.483 eV per atom, from tetragonal In (space group I4/mmm) and black P (space group Cmce; measured enthalpies usually start from red P or else from white P, which lies higher).", "Magnetism: no moments survive from a start with parallel spins.", "Band gap (LAK): 1.29 eV, direct, at Γ."]}, "run_times": {"this_calculation": ["VASP, LAK single point, 2 runs (2 atoms): 20 s (7×7×7 k-mesh) and 22 s (5×5×5 k-mesh, spin-polarised, light settings) on 4 vCPUs (AMD EPYC).", "The learned potential PET-OMat, finite-difference Hessian to precondition DFT's relaxation (2 atoms): 9 s on 4 vCPUs (AMD EPYC).", "VASP, LAK relaxation (2 atoms, 5×5×5 k-mesh, 3 steps): 41 s on 4 vCPUs (AMD EPYC).", "VASP, LAK single point with band energies (2 atoms, 6×6×6 k-mesh, bands at 53 k-points): 58 s on 4 vCPUs (AMD EPYC).", "Together these used 10 vCPU-minutes."]}}